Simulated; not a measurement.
{"what": "One Ar atom of 50 eV hits bare Cu(111), at 55° from the normal, as an ion from a plasma would", "aimed_at": "point 1 of an evenly scattered sequence, travelling at 198° from the x axis", "series": "Other records change one of the energy, the projectile, the angle, the aim and the surface.", "method": "Born–Oppenheimer dynamics on r²SCAN forces from plane-wave PAW DFT in VASP, at a cutoff of 400 eV, with the PAW files Cu and Ar_GW, the Γ point, Gaussian smearing of 0.2 eV and no dipole correction. Our script moved the atoms by velocity Verlet, with a varying time step. The slab was relaxed in r²SCAN, to forces of 0.03 eV/Å, and starts at rest, with no thermal or zero-point motion. The Ar arrives as a neutral atom with 50 eV far from the surface, and stands for an ion that has been neutralised on its way in. The atoms at the slab's back are on weak springs, with friction and a mass of at least 16 daltons, so that they take up the shock as a deep solid would. Atoms over 5.2 Å to the side of the first contact have a weaker friction, which takes up what would have spread sideways, unless the projectile has touched them or they're off their sites. Spin-polarised states are tried as atoms come loose, but only for H and for those with two or more unpaired electrons when free, and not always for fast ones, which can be taken out from 1 Å beyond a bond's length. If a trial's state is lower, and the atom or group that gains the moment is loose, that gets the difference back as motion, having been pulled back by too high a state. Otherwise the difference is lost. Whatever comes clear of the slab is taken out of the cell, and its energy is corrected for the rest of its way by calculating it and the slab apart. The run ends 60 fs after the last atom had 1 eV or was on its way out, or at a limit of time or steps. It goes on for up to 510 fs after the hardest collision while a halogen, or a projectile heavier than He, is driven in and most of the energy is potential, since it may then rebound. If a bond has changed, an atom other than H is over 2 Å from its place, or the slab has gained or lost an atom, it's then relaxed with its back held, which is a sudden quench.", "surface": "The slab was cut from the bulk crystal, with 5 atomic layers. The lowest 2 are held at the bulk's places. For this impact it was repeated sideways, to 2.58 times the area. The cell is Cu₁₅₅, over 170 Å², and 8.2 Å thick. Here only 31 atoms count as its back, and the rest are free.", "known_errors": "This is one trajectory, and no yield or mean. The first collision changes smoothly with the aim and the energy, but what leaves and what damage stays can change wholly with a shift of a few tenths of an Å, as a real surface's vibrations would bring. The surface is undamaged, where one under a plasma is soon disordered. The electrons stay in their ground state, so an ion's neutralisation energy and any heating of the electrons are left out. The usual cells' sizes and frictions were tested with the learned potential NEP89 and a ZBL repulsion, on 780 impacts of Ar at 25 to 75 eV on 13 surfaces, against cells of about 800 to 1,500 atoms, which for the amorphous ones were wider but no deeper. The projectile's fate was the same in 97%, and the energy that it kept differed by a mean 0.4% of the impact's. Where either cell lost an atom off its top, both lost as many in about 70%. The counts of broken bonds differed by 28% of their mean. In r²SCAN this method passed our check against measured scattering and trapping of noble gases on Pt and W, which doesn't test damage or sputtering. For Xe of 4 to 14 eV on Pt(111), the 89 of 96 trajectories that left at the measured angles lost a mean 47% of their energy, against 53% measured at 800 K (Rettner, Barker and Bethune, Phys. Rev. Lett. 67, 2183 (1991), read off a later replot). Their mean error was 11% of the loss, and 34% of its larger changes, of which 94% had the right sign. That met the mark that we had set beforehand. Of He atoms of 8, 15 and 25 eV on W(100), in a narrower cell of 64 atoms with the c(2×2) reconstruction, 0 of 32, 4 of 32, 9 of 32 weren't reflected, which a thin slab and a short run overstate, against 1%, 6%, 20% measured (van Gorkum and Kornelsen, Radiat. Eff. 52, 25 (1980)). That met the mark that we had set beforehand.", "depths": "Depths count down from the host's top, which is the highest atom of its own elements in the slab at rest, outside any loose molecule, and are negative above that. Bonds are judged by distance.", "first_atoms_near_the_line_of_flight_in_r²SCAN": [{"atom": "Cu", "depth_Å": 0.0, "off_the_line_by_Å": 1.26, "bonded_to": "9 Cu", "its_shortest_bond_Å": 2.51, "Bader_charge_e": -0.03}, {"atom": "Cu", "depth_Å": 0.0, "off_the_line_by_Å": 0.38, "bonded_to": "9 Cu", "its_shortest_bond_Å": 2.51, "Bader_charge_e": -0.03}, {"atom": "Cu", "depth_Å": 2.08, "off_the_line_by_Å": 1.74, "bonded_to": "12 Cu", "its_shortest_bond_Å": 2.51, "Bader_charge_e": 0.03}, {"atom": "Cu", "depth_Å": 0.0, "off_the_line_by_Å": 1.91, "bonded_to": "9 Cu", "its_shortest_bond_Å": 2.51, "Bader_charge_e": -0.03}], "outcome_in_r²SCAN": "The Ar is reflected, and keeps 33.70 eV (67.4% of its energy). Nothing else leaves within 196 fs. No bond is left broken or new.", "the_trajectory_in_r²SCAN": {"fs": 196, "steps": 113, "the_projectile's_greatest_depth_Å": -1.21, "its_closest_approaches_Å": {"Cu": 1.46}, "what_came_clear": [{"what": "Ar", "through": "the top", "clear_after_fs": 87, "kinetic_energy_far_away_eV": 33.7, "degrees_from_the_normal": 55, "turned_by_degrees": 70, "cost_of_the_rest_of_its_way_when_taken_out_eV": 0.02}], "greatest_kinetic_energy_of_one_of_the_slab's_atoms_eV": {"Cu": {"in_the_trajectory": 9.07, "from_a_head-on_collision_of_two_free_atoms": 47.4}}, "where_the_energy_is_at_the_end_eV": {"the_motion_of_all_that_left": 33.7, "the_motion_of_all_that_stayed": 5.1, "potential_energy": 3.5, "taken_up_by_friction": 7.4, "lost_by_the_total's_error": 0.3}, "some_steps": {"columns": ["fs", "the projectile's depth, Å", "its kinetic energy, eV", "its nearest atom, Å", "the slab's kinetic energy, eV", "the potential energy, eV"], "rows": [[0.8, -3.83, 50.03, "Cu 3.99", 0.0, -0.03], [5.0, -3.46, 49.99, "Cu 3.55", 0.0, -0.03], [9.2, -3.09, 49.93, "Cu 3.18", 0.0, 0.01], [13.4, -2.71, 49.77, "Cu 2.90", 0.0, 0.13], [17.6, -2.34, 49.41, "Cu 2.63", 0.0, 0.47], [21.8, -1.98, 48.5, "Cu 2.09", 0.01, 1.35], [26.1, -1.63, 44.4, "Cu 1.66", 0.16, 5.29], [30.7, -1.36, 38.39, "Cu 1.54", 2.43, 9.06], [41.4, -1.23, 29.51, "Cu 1.46", 7.36, 13.04], [56.2, -2.12, 33.22, "Cu 2.71", 9.48, 7.1], [71.5, -3.24, 33.69, "Cu 3.41", 8.91, 6.38], [86.8, -4.37, 33.72, "Cu 4.43", 5.63, 8.23], [129.7, null, null, null, 4.42, 7.21], [171.6, null, null, null, 4.4, 5.28]]}}, "the_hardest_collision": {"about": "The step with the greatest force on the projectile, before anything had left. Its potential energy counts from the slab at rest and the projectile far away, and is a single point in each method on r²SCAN's structures. ", "fs": 41.4, "depth_Å": -1.23, "nearest_atom": "Cu", "distance_Å": 1.46, "r²SCAN_force_eV_per_Å": 49.4, "the_projectile's_kinetic_energy_eV": 29.51, "potential_energy_eV": {"r²SCAN": 13.04, "r²SCAN+rVV10": 12.82, "PBEsol": 12.46, "RPBE": 14.24}, "the_methods'_spread": "1.78 eV, which is 4% of the impact's energy"}, "starting_structure": {"about": "36 atoms at and beneath the first contact, relaxed in r²SCAN. All places are in Cartesian Å, with x and y from the aim, and z from the host's top. The line of flight crosses x = y = 0 at z = 2.00.", "cell": [[13.081, 5.035, 0.0], [-10.901, 8.811, 0.0], [0.0, 0.0, 22.2]], "atoms": ["Cu 1.46 1.22 0.00", "Cu -0.71 -0.04 0.00", "Cu 1.47 -1.31 0.00", "Cu -0.72 2.47 0.00", "Cu 3.65 -0.04 0.00", "Cu -0.72 -2.56 0.00", "Cu 1.47 3.74 0.00", "Cu 3.65 2.48 0.00", "Cu -2.90 1.22 0.00", "Cu 3.65 -2.56 0.00", "Cu -2.89 -1.30 0.00", "Cu 1.47 -3.82 0.00", "Cu -0.71 4.99 0.00", "Cu 5.83 1.22 0.00", "Cu -2.90 3.74 0.00", "Cu 5.83 -1.30 0.00", "Cu 0.74 -0.04 -2.08", "Cu 0.74 2.48 -2.08", "Cu 2.92 1.22 -2.08", "Cu -1.44 1.22 -2.08", "Cu 2.92 -1.30 -2.08", "Cu -1.44 -1.30 -2.08", "Cu 0.74 -2.56 -2.08", "Cu 2.92 3.74 -2.08", "Cu -1.44 3.74 -2.08", "Cu 5.10 -0.04 -2.08", "Cu -3.61 -0.04 -2.08", "Cu 2.92 -3.82 -2.08", "Cu -1.44 -3.82 -2.08", "Cu 0.74 5.00 -2.08", "Cu 5.11 2.48 -2.08", "Cu 0.01 1.22 -4.16", "Cu 2.20 -0.04 -4.16", "Cu 0.01 -1.30 -4.15", "Cu 2.19 2.48 -4.15", "Cu -2.17 -0.04 -4.16"]}, "run_times": ["r²SCAN relaxation in VASP (155 atoms): 2,697 s on 32 vCPUs (Intel Xeon).", "single points of a free atom or molecule in VASP, in several spin states (r²SCAN) (1 atoms): 32 s on 16 vCPUs (AMD EPYC).", "a leg of a r²SCAN trajectory in VASP, 2 runs (156 atoms): 5,103 to 12,178 s each on 32 vCPUs (AMD EPYC, Intel Xeon).", "single points in VASP (r²SCAN, r²SCAN+rVV10, PBEsol, RPBE), 2 runs (155 to 156 atoms): 1,386 to 1,402 s each on 32 vCPUs (AMD EPYC).", "single points of a free atom or molecule in VASP, in several spin states (r²SCAN, r²SCAN+rVV10, PBEsol, RPBE) (1 atoms): 54 s on 16 vCPUs (AMD EPYC).", "r²SCAN single point in VASP, with Bader's charges by critic2 (155 atoms): 992 s on 32 vCPUs (Intel Xeon)."]}